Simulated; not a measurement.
{"formula": "C4H12CoO9", "space_group": "Cc", "property": "electric field gradients and quadrupole couplings", "method": {"name": "r²SCAN+U+rVV10 (U = 2.3 eV on Co)", "program": "dft", "known_error": "In our tests on 74 crystals, none a known magnet or with a U, 83 quadrupole couplings lay typically 10% from the measured ones, but small ones can be far off, and in four salts with nearly degenerate d orbitals Fe's Mössbauer splittings were mostly 1.6 to 3 times too large."}, "notes": ["The gradients are for atoms at rest. Vzz is the tensor's principal value of largest size. A coupling is the size of eQVzz/h, for the isotope's tabulated quadrupole moment Q (Stone, IAEA, INDC(NDS)-0833, 2021). A site's number counts its element's sites in the structure's order.", "The gradients are those of the magnetic state, whose order, uneven filling of the orbitals or slight distortion can give a site a gradient or an asymmetry that the structure's symmetry forbids. Where it makes a site's atoms differ, the largest is given. An NQR line leaves out the hyperfine field of that order, which would split it.", "Our tests had no ²H. Where water or a CH₃, NH₃ or NH₄ group turns, a measured coupling is an average, and can be far smaller.", "The remaining notes are on the crystal's structure and ground state.", "In our tests on oxides, the gap in r²SCAN with a U missed measured ones by 0.5 eV on average, and was about as often too wide as too narrow.", "r²SCAN+U+rVV10 can choose the wrong magnetic order, or give one to a crystal that really has none.", "With a U, an order of the d orbitals can distort a crystal far more than it really does."], "caution": "Some of these results are doubtful; see the notes after them.", "structure": {"cell": {"a": 5.165, "b": 12.842, "c": 13.126, "beta": 95.36}, "sites": [["Co", "4a", 0, 0.0291, 0], ["H", "4a", 0.0118, 0.3013, 0.7911], ["H", "4a", 0.0337, 0.428, 0.5919], ["H", "4a", 0.1085, 0.3526, 0.9616], ["H", "4a", 0.1641, 0.2096, 0.0667], ["H", "4a", 0.1694, 0.1365, 0.1643], ["H", "4a", 0.2238, 0.4838, 0.1469], ["H", "4a", 0.2755, 0.0187, 0.3535], ["H", "4a", 0.3295, 0.365, 0.3357], ["H", "4a", 0.3343, 0.2915, 0.4332], ["H", "4a", 0.3878, 0.1478, 0.5373], ["H", "4a", 0.4687, 0.0683, 0.9091], ["H", "4a", 0.4871, 0.1975, 0.7092], ["C", "4a", 0.0971, 0.1308, 0.6773], ["C", "4a", 0.2135, 0.2902, 0.7768], ["C", "4a", 0.2855, 0.2086, 0.7237], ["C", "4a", 0.4012, 0.3686, 0.8226], ["O", "4a", 0.1174, 0.1184, 0.2877], ["O", "4a", 0.1708, 0.0823, 0.6002], ["O", "4a", 0.2069, 0.459, 0.5967], ["O", "4a", 0.2195, 0.1402, 0.0932], ["O", "4a", 0.281, 0.3613, 0.407], ["O", "4a", 0.2954, 0.0375, 0.9047], ["O", "4a", 0.3257, 0.4187, 0.8984], ["O", "4a", 0.3819, 0.3832, 0.2126], ["O", "4a", 0.499, 0.1936, 0.4996]], "relaxed_in": "r²SCAN+U+rVV10 (U = 2.3 eV on Co)", "starting_structure": "a measured one from the Crystallography Open Database"}, "values": {"sites": {"Co": {"Vzz_1e21_V_per_m2": -9.61, "asymmetry": 0.82, "Vzz_axis": "at 81° to its shortest bond (to O)", "isotope": "59Co", "quadrupole_coupling_size_MHz": 97.6, "highest_NQR_line_MHz": 19.4}, "H1": {"Vzz_1e21_V_per_m2": 2.74, "asymmetry": 0.04, "isotope": "2H", "quadrupole_coupling_size_MHz": 0.189, "highest_NQR_line_MHz": 0.144}, "H2": {"Vzz_1e21_V_per_m2": 3.6, "asymmetry": 0.13, "isotope": "2H", "quadrupole_coupling_size_MHz": 0.249, "highest_NQR_line_MHz": 0.195}, "H3": {"Vzz_1e21_V_per_m2": 3.13, "asymmetry": 0.12, "isotope": "2H", "quadrupole_coupling_size_MHz": 0.217, "highest_NQR_line_MHz": 0.169}, "H4": {"Vzz_1e21_V_per_m2": 3.03, "asymmetry": 0.12, "isotope": "2H", "quadrupole_coupling_size_MHz": 0.209, "highest_NQR_line_MHz": 0.163}, "H5": {"Vzz_1e21_V_per_m2": 2.97, "asymmetry": 0.12, "isotope": "2H", "quadrupole_coupling_size_MHz": 0.206, "highest_NQR_line_MHz": 0.16}, "H6": {"Vzz_1e21_V_per_m2": 3.22, "asymmetry": 0.15, "isotope": "2H", "quadrupole_coupling_size_MHz": 0.222, "highest_NQR_line_MHz": 0.175}, "H7": {"Vzz_1e21_V_per_m2": 3.18, "asymmetry": 0.15, "isotope": "2H", "quadrupole_coupling_size_MHz": 0.22, "highest_NQR_line_MHz": 0.173}, "H8": {"Vzz_1e21_V_per_m2": 2.96, "asymmetry": 0.12, "isotope": "2H", "quadrupole_coupling_size_MHz": 0.204, "highest_NQR_line_MHz": 0.159}, "H9": {"Vzz_1e21_V_per_m2": 3.04, "asymmetry": 0.12, "isotope": "2H", "quadrupole_coupling_size_MHz": 0.21, "highest_NQR_line_MHz": 0.164}, "H10": {"Vzz_1e21_V_per_m2": 3.12, "asymmetry": 0.12, "isotope": "2H", "quadrupole_coupling_size_MHz": 0.216, "highest_NQR_line_MHz": 0.168}, "H11": {"Vzz_1e21_V_per_m2": 3.63, "asymmetry": 0.13, "isotope": "2H", "quadrupole_coupling_size_MHz": 0.251, "highest_NQR_line_MHz": 0.197}, "H12": {"Vzz_1e21_V_per_m2": 2.74, "asymmetry": 0.04, "isotope": "2H", "quadrupole_coupling_size_MHz": 0.189, "highest_NQR_line_MHz": 0.144}, "C1": {"Vzz_1e21_V_per_m2": 3.68, "asymmetry": 0.46}, "C2": {"Vzz_1e21_V_per_m2": 3.29, "asymmetry": 0.51}, "C3": {"Vzz_1e21_V_per_m2": 3.28, "asymmetry": 0.52}, "C4": {"Vzz_1e21_V_per_m2": 3.68, "asymmetry": 0.45}, "O1": {"Vzz_1e21_V_per_m2": -11.8, "asymmetry": 0.67, "isotope": "17O", "quadrupole_coupling_size_MHz": 7.33, "highest_NQR_line_MHz": 2.05}, "O2": {"Vzz_1e21_V_per_m2": -11.3, "asymmetry": 0.9, "isotope": "17O", "quadrupole_coupling_size_MHz": 6.96, "highest_NQR_line_MHz": 1.87}, "O3": {"Vzz_1e21_V_per_m2": -14.4, "asymmetry": 0.66, "isotope": "17O", "quadrupole_coupling_size_MHz": 8.94, "highest_NQR_line_MHz": 2.5}, "O4": {"Vzz_1e21_V_per_m2": -11.1, "asymmetry": 0.84, "isotope": "17O", "quadrupole_coupling_size_MHz": 6.89, "highest_NQR_line_MHz": 1.87}, "O5": {"Vzz_1e21_V_per_m2": -11.1, "asymmetry": 0.82, "isotope": "17O", "quadrupole_coupling_size_MHz": 6.9, "highest_NQR_line_MHz": 1.88}, "O6": {"Vzz_1e21_V_per_m2": -14.4, "asymmetry": 0.66, "isotope": "17O", "quadrupole_coupling_size_MHz": 8.92, "highest_NQR_line_MHz": 2.49}, "O7": {"Vzz_1e21_V_per_m2": -11.3, "asymmetry": 0.88, "isotope": "17O", "quadrupole_coupling_size_MHz": 7.02, "highest_NQR_line_MHz": 1.89}, "O8": {"Vzz_1e21_V_per_m2": -11.9, "asymmetry": 0.66, "isotope": "17O", "quadrupole_coupling_size_MHz": 7.34, "highest_NQR_line_MHz": 2.05}, "O9": {"Vzz_1e21_V_per_m2": -11.6, "asymmetry": 0.82, "isotope": "17O", "quadrupole_coupling_size_MHz": 7.17, "highest_NQR_line_MHz": 1.95}}}, "ground_state": {"method": "r²SCAN+U+rVV10", "program": "dft", "energy_above_hull_meV_per_atom": 81, "magnetic_order": "ferromagnetic", "kind_of_order_is_decided_in_this_method": false}, "notes_on_the_results": {"notes": ["By Löwdin's projections, Co's d orbitals hold 7.20 electrons, and dxy + dx²−y² − (dxz + dyz)/2 − dz² is −0.35, with z along the axis of Vzz. These counts move charge from anions to cations, so they compare only between sites with like neighbours, and to about 0.03 electron. A positive imbalance makes Vzz more positive, but uneven p orbitals, which aren't counted, often outweigh it.", "Where the asymmetry is near 1, Vzz's sign and axis say little.", "The remaining notes are on the crystal's structure and ground state.", "Its volume ends 7% smaller than in the measured structure from which it began. The calculation leaves out thermal and zero-point expansion.", "The crystal's structure is within 0.1 Å of space group C2/c.", "The crystal's relaxation began in space group C2/c with 52 atoms in the primitive cell, and didn't keep that symmetry.", "The magnetic order is undecided, since the lowest states are too close to rank with confidence.", "The electrons with a U may settle in several states, and this is the lowest that a search found in this cell."]}, "run_times": {"this_property": ["r²SCAN+U+rVV10 single point with electric field gradients (52 atoms, 96 k-points, spin-polarised): 97 s on 16 vCPUs (AMD EPYC).", "r²SCAN+U+rVV10 single point (52 atoms, 96 k-points, spin-polarised): 2.0 min on 16 vCPUs (AMD EPYC).", "Together these used 57 vCPU-minutes."]}}